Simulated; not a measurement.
{"formula": "Ir5Zn2GaB2", "space_group": "P4/mbm", "property": "Mössbauer parameters", "of": {"nucleus": "193Ir"}, "method": {"name": "r²SCAN", "program": "dft", "known_error": "These runs use's own PAW data, which differ from the ground state's."}, "notes": ["Spin–orbit coupling is left out, which can move the gradients at and beside Ir. In our tests it moved some heavy elements' by next to nothing, and Bi's in Bi₂Se₃ by over half."], "structure": {"cell": {"a": 9.364, "c": 2.888}, "sites": [["Ir", "2c", 0, 0.5, 0.5], ["Ir", "8j", 0.0772, 0.2115, 0.5], ["Zn", "4g", 0.1757, 0.6757, 0], ["Ga", "2a", 0, 0, 0], ["B", "4g", 0.3731, 0.8731, 0]], "relaxed_in": "r²SCAN", "starting_structure": "a calculated one from the Alexandria database"}, "values": {"sites": {"Ir1": {"isomer_shift_mm_per_s": -0.61, "quadrupole_splitting_mm_per_s": 1.76, "Vzz_1e21_V_per_m2": 11.2, "asymmetry": 0.3, "Vzz_axis": "at right angles to c"}, "Ir2": {"isomer_shift_mm_per_s": -0.86, "quadrupole_splitting_mm_per_s": 1.44, "Vzz_1e21_V_per_m2": 8.56, "asymmetry": 0.74, "Vzz_axis": "at right angles to c"}}, "mean_isomer_shift_mm_per_s": -0.81}, "ground_state": {"method": "r²SCAN", "program": "dft", "energy_above_hull_meV_per_atom": 22, "magnetic_order": "none"}, "notes_on_the_results": {"notes": ["The parameters are for atoms at rest. Velocities are for the γ ray of 73 keV. The splitting has the sign of eQVzz, for the ground level's tabulated quadrupole moment Q of +751 mb (Stone, IAEA, INDC(NDS)-0833, 2021). A site's number counts its element's sites in the structure's order.", "By Löwdin's projections in the DFT code, Ir1's d orbitals hold 8.03 electrons, and dxy + dx²−y² − (dxz + dyz)/2 − dz² is −0.40, with z along the axis of Vzz; Ir2's d orbitals hold 8.11 electrons, and dxy + dx²−y² − (dxz + dyz)/2 − dz² is −0.30, with z along the axis of Vzz. These counts move charge from anions to cations, so they compare only between sites with like neighbours, and to about 0.03 electron. A positive imbalance makes Vzz more positive, but uneven p orbitals, which aren't counted, often outweigh it.", "The isomer shift is against Ir metal, from the density at the nucleus by a straight line that is fitted to the measured shifts of 7 sites. So few sites make the known error itself unsure, and five of them are complex ions, which we calculated in salts of our own choice."]}, "run_times": {"this_property": ["r²SCAN single point with electric field gradients (20 atoms, 750 k-points): 2.0 min on 4 vCPUs (Intel Xeon).", "r²SCAN single point with electric field gradients on a coarser k-mesh as a check (20 atoms, 352 k-points): 39 s on 4 vCPUs (Intel Xeon).", "r²SCAN single point (20 atoms, 352 k-points): 32 s on 16 vCPUs (Intel Xeon).", "Together these used 19 vCPU-minutes."]}}